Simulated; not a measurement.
{"series": "on hydroxylated α-Al₂O₃(0001), with 15.3 bridging OH per nm²: MCl₅ binds at O–H and loses Cl as HCl", "what_changes": "the central atom M", "about": "These values are gathered from the members' own records, and the series may have further members that aren't given here. A pair of members is compared in the methods that have both. The methods disagree on it if two put it in opposite orders, each by more than any stated margin, and it's otherwise too close to tell if one is within that margin. Signs are counted likewise. A percentage is null where the mean size is within the margin. Agreement between methods doesn't show that they're right.", "quantities": [{"quantity": "the barrier from the lowest earlier minimum on the surface to the saddle, in eV", "methods_and_checks": ["Plane-wave PAW DFT on slabs in the DFT code, with no zero-point terms. A learned potential proposed the structures, r²SCAN+rVV10 converged them, and any other method is a single point on those. This sort of step missed our check against measurements. Against 4 measured apparent activation energies, of silanes with silica's OH and of water with Al–CH₃, with zero-point terms added, r²SCAN+rVV10 was off by 0.27 eV on average (31% of their mean size), and too low in 2. On the same structures the error was 0.26 eV (30%) in HSE06-D3(BJ), 0.28 eV (33%) in rev-vdW-DF2, 0.48 eV (56%) in RPBE. Of 5 differences over 0.3 eV between those cases, r²SCAN+rVV10 had the right sign in 3, and was off by 0.45 eV (55%) on average. One reference was measured in supercritical CO₂, and one is our slope through two measured rates. No barrier of a metal precursor, or on a nitride, was checked. As a rough test of energies, one molecule's ligand exchanges in r²SCAN+rVV10 released this share of a whole cycle's measured heat, which includes the film's condensation: 72% for Al₂O₃. RPBE has no dispersion term, so can put a state that dispersion binds, as it does a large adsorbed molecule, far too high. The methods' agreement is therefore also counted without it."], "members": [{"member": "Mo", "note": "Its own record lists a doubt. Its barrier is out of a deeper well, in which a bond has already changed.", "r²SCAN+rVV10": 0.58, "HSE06-D3(BJ)": 0.53, "rev-vdW-DF2": 0.55, "RPBE": 0.17}, {"member": "Ta", "note": "Its own record lists a doubt. Its largest rise ends at a product far above its lowest. Its barrier is out of a deeper well, in which a bond has already changed.", "r²SCAN+rVV10": 0.87, "HSE06-D3(BJ)": 0.87, "rev-vdW-DF2": 0.81, "RPBE": 0.6, "ωB97M-V": 0.92}, {"member": "W", "note": "Only a part of the step has a saddle."}], "agreement": {"margin": 0.03, "all methods but RPBE": {"on_each_member's_sign": {"agree": 2, "disagree": 0}, "on_each_pair's_order": {"agree": 1, "disagree": 0}}, "all methods": {"on_each_member's_sign": {"agree": 2, "disagree": 0}, "on_each_pair's_order": {"agree": 1, "disagree": 0}}, "HSE06-D3(BJ) against r²SCAN+rVV10": {"on_each_member's_sign": {"agree": 2, "disagree": 0}, "on_each_pair's_order": {"agree": 1, "disagree": 0}, "mean_difference": -0.025, "mean_absolute_difference_as_percent_of_the_mean_size": 3.4, "mean_absolute_difference_in_changes_between_members_as_percent_of_their_mean_size": 17.2}, "rev-vdW-DF2 against r²SCAN+rVV10": {"on_each_member's_sign": {"agree": 2, "disagree": 0}, "on_each_pair's_order": {"agree": 1, "disagree": 0}, "mean_difference": -0.045, "mean_absolute_difference_as_percent_of_the_mean_size": 6.2, "mean_absolute_difference_in_changes_between_members_as_percent_of_their_mean_size": 10.3}, "RPBE against r²SCAN+rVV10": {"on_each_member's_sign": {"agree": 2, "disagree": 0}, "on_each_pair's_order": {"agree": 1, "disagree": 0}, "mean_difference": -0.34, "mean_absolute_difference_as_percent_of_the_mean_size": 46.9, "mean_absolute_difference_in_changes_between_members_as_percent_of_their_mean_size": 48.3}}}, {"quantity": "the largest rise on the whole way from the reactants to the products, any desorption included, in eV", "methods_and_checks": ["Plane-wave PAW DFT on slabs in the DFT code, with no zero-point terms. A learned potential proposed the structures, r²SCAN+rVV10 converged them, and any other method is a single point on those. This sort of step missed our check against measurements. Against 4 measured apparent activation energies, of silanes with silica's OH and of water with Al–CH₃, with zero-point terms added, r²SCAN+rVV10 was off by 0.27 eV on average (31% of their mean size), and too low in 2. On the same structures the error was 0.26 eV (30%) in HSE06-D3(BJ), 0.28 eV (33%) in rev-vdW-DF2, 0.48 eV (56%) in RPBE. Of 5 differences over 0.3 eV between those cases, r²SCAN+rVV10 had the right sign in 3, and was off by 0.45 eV (55%) on average. One reference was measured in supercritical CO₂, and one is our slope through two measured rates. No barrier of a metal precursor, or on a nitride, was checked. As a rough test of energies, one molecule's ligand exchanges in r²SCAN+rVV10 released this share of a whole cycle's measured heat, which includes the film's condensation: 72% for Al₂O₃. RPBE has no dispersion term, so can put a state that dispersion binds, as it does a large adsorbed molecule, far too high. The methods' agreement is therefore also counted without it."], "members": [{"member": "Mo", "note": "Its own record lists a doubt. Its barrier is out of a deeper well, in which a bond has already changed.", "r²SCAN+rVV10": 0.77, "HSE06-D3(BJ)": 0.67, "rev-vdW-DF2": 0.75, "RPBE": 0.17}, {"member": "Ta", "note": "Its own record lists a doubt. Its largest rise ends at a product far above its lowest. Its barrier is out of a deeper well, in which a bond has already changed.", "r²SCAN+rVV10": 0.94, "HSE06-D3(BJ)": 0.9, "rev-vdW-DF2": 0.89, "RPBE": 0.6, "ωB97M-V": 0.92}, {"member": "W", "r²SCAN+rVV10": 0.89, "HSE06-D3(BJ)": 0.83, "rev-vdW-DF2": 0.85, "RPBE": 0.2}], "agreement": {"margin": 0.03, "all methods but RPBE": {"on_each_member's_sign": {"agree": 3, "disagree": 0}, "on_each_pair's_order": {"agree": 3, "disagree": 0}}, "all methods": {"on_each_member's_sign": {"agree": 3, "disagree": 0}, "on_each_pair's_order": {"agree": 2, "disagree": 0, "too_close_to_tell": 1}}, "HSE06-D3(BJ) against r²SCAN+rVV10": {"on_each_member's_sign": {"agree": 3, "disagree": 0}, "on_each_pair's_order": {"agree": 3, "disagree": 0}, "mean_difference": -0.0667, "mean_absolute_difference_as_percent_of_the_mean_size": 7.7, "mean_absolute_difference_in_changes_between_members_as_percent_of_their_mean_size": 35.3}, "rev-vdW-DF2 against r²SCAN+rVV10": {"on_each_member's_sign": {"agree": 3, "disagree": 0}, "on_each_pair's_order": {"agree": 3, "disagree": 0}, "mean_difference": -0.0367, "mean_absolute_difference_as_percent_of_the_mean_size": 4.2, "mean_absolute_difference_in_changes_between_members_as_percent_of_their_mean_size": 17.6}, "RPBE against r²SCAN+rVV10": {"on_each_member's_sign": {"agree": 3, "disagree": 0}, "on_each_pair's_order": {"agree": 2, "disagree": 0, "too_close_to_tell": 1}, "mean_difference": -0.543, "mean_absolute_difference_as_percent_of_the_mean_size": 62.7, "mean_absolute_difference_in_changes_between_members_as_percent_of_their_mean_size": 205.9}}}, {"quantity": "the saddle's energy from the gas, in eV", "methods_and_checks": ["Plane-wave PAW DFT on slabs in the DFT code, with no zero-point terms. A learned potential proposed the structures, r²SCAN+rVV10 converged them, and any other method is a single point on those. This sort of step missed our check against measurements. Against 4 measured apparent activation energies, of silanes with silica's OH and of water with Al–CH₃, with zero-point terms added, r²SCAN+rVV10 was off by 0.27 eV on average (31% of their mean size), and too low in 2. On the same structures the error was 0.26 eV (30%) in HSE06-D3(BJ), 0.28 eV (33%) in rev-vdW-DF2, 0.48 eV (56%) in RPBE. Of 5 differences over 0.3 eV between those cases, r²SCAN+rVV10 had the right sign in 3, and was off by 0.45 eV (55%) on average. One reference was measured in supercritical CO₂, and one is our slope through two measured rates. No barrier of a metal precursor, or on a nitride, was checked. As a rough test of energies, one molecule's ligand exchanges in r²SCAN+rVV10 released this share of a whole cycle's measured heat, which includes the film's condensation: 72% for Al₂O₃. RPBE has no dispersion term, so can put a state that dispersion binds, as it does a large adsorbed molecule, far too high. The methods' agreement is therefore also counted without it."], "members": [{"member": "Mo", "note": "Its own record lists a doubt. Its barrier is out of a deeper well, in which a bond has already changed.", "r²SCAN+rVV10": -1.16, "HSE06-D3(BJ)": -1.42, "rev-vdW-DF2": -1.08, "RPBE": 0.13}, {"member": "Ta", "note": "Its own record lists a doubt. Its largest rise ends at a product far above its lowest. Its barrier is out of a deeper well, in which a bond has already changed.", "r²SCAN+rVV10": -0.81, "HSE06-D3(BJ)": -1.07, "rev-vdW-DF2": -0.75, "RPBE": 0.45, "ωB97M-V": -0.78}, {"member": "W", "note": "Only a part of the step has a saddle."}], "agreement": {"margin": 0.03, "all methods but RPBE": {"on_each_member's_sign": {"agree": 2, "disagree": 0}, "on_each_pair's_order": {"agree": 1, "disagree": 0}}, "all methods": {"on_each_member's_sign": {"agree": 0, "disagree": 2}, "on_each_pair's_order": {"agree": 1, "disagree": 0}}, "HSE06-D3(BJ) against r²SCAN+rVV10": {"on_each_member's_sign": {"agree": 2, "disagree": 0}, "on_each_pair's_order": {"agree": 1, "disagree": 0}, "mean_difference": -0.26, "mean_absolute_difference_as_percent_of_the_mean_size": 26.4, "mean_absolute_difference_in_changes_between_members_as_percent_of_their_mean_size": 0.0}, "rev-vdW-DF2 against r²SCAN+rVV10": {"on_each_member's_sign": {"agree": 2, "disagree": 0}, "on_each_pair's_order": {"agree": 1, "disagree": 0}, "mean_difference": 0.07, "mean_absolute_difference_as_percent_of_the_mean_size": 7.1, "mean_absolute_difference_in_changes_between_members_as_percent_of_their_mean_size": 5.7}, "RPBE against r²SCAN+rVV10": {"on_each_member's_sign": {"agree": 0, "disagree": 2}, "on_each_pair's_order": {"agree": 1, "disagree": 0}, "mean_difference": 1.27, "mean_absolute_difference_as_percent_of_the_mean_size": 129.4, "mean_absolute_difference_in_changes_between_members_as_percent_of_their_mean_size": 8.6}}}, {"quantity": "the adsorption energy, in eV", "methods_and_checks": ["Plane-wave PAW DFT on slabs in the DFT code, with no zero-point terms. A learned potential proposed the structures, r²SCAN+rVV10 converged them, and any other method is a single point on those. This sort of step missed our check against measurements. Against 4 measured apparent activation energies, of silanes with silica's OH and of water with Al–CH₃, with zero-point terms added, r²SCAN+rVV10 was off by 0.27 eV on average (31% of their mean size), and too low in 2. On the same structures the error was 0.26 eV (30%) in HSE06-D3(BJ), 0.28 eV (33%) in rev-vdW-DF2, 0.48 eV (56%) in RPBE. Of 5 differences over 0.3 eV between those cases, r²SCAN+rVV10 had the right sign in 3, and was off by 0.45 eV (55%) on average. One reference was measured in supercritical CO₂, and one is our slope through two measured rates. No barrier of a metal precursor, or on a nitride, was checked. As a rough test of energies, one molecule's ligand exchanges in r²SCAN+rVV10 released this share of a whole cycle's measured heat, which includes the film's condensation: 72% for Al₂O₃. RPBE has no dispersion term, so can put a state that dispersion binds, as it does a large adsorbed molecule, far too high. The methods' agreement is therefore also counted without it."], "members": [{"member": "Mo", "note": "Its own record lists a doubt. In its adsorbed state a bond of the surface's own has already changed. Its barrier is out of a deeper well, in which a bond has already changed.", "r²SCAN+rVV10": -1.27, "HSE06-D3(BJ)": -1.51, "rev-vdW-DF2": -1.18, "RPBE": 0.06}, {"member": "Ta", "note": "Its own record lists a doubt. In its adsorbed state a bond of the surface's own has already changed. Its largest rise ends at a product far above its lowest. Its barrier is out of a deeper well, in which a bond has already changed.", "r²SCAN+rVV10": -1.41, "HSE06-D3(BJ)": -1.66, "rev-vdW-DF2": -1.27, "RPBE": -0.01, "ωB97M-V": -1.45}, {"member": "W", "note": "In its adsorbed state a bond of the surface's own has already changed.", "r²SCAN+rVV10": -1.5, "HSE06-D3(BJ)": -1.78, "rev-vdW-DF2": -1.39, "RPBE": -0.15}], "agreement": {"margin": 0.03, "all methods but RPBE": {"on_each_member's_sign": {"agree": 3, "disagree": 0}, "on_each_pair's_order": {"agree": 3, "disagree": 0}}, "all methods": {"on_each_member's_sign": {"agree": 1, "disagree": 1, "too_close_to_tell": 1}, "on_each_pair's_order": {"agree": 3, "disagree": 0}}, "HSE06-D3(BJ) against r²SCAN+rVV10": {"on_each_member's_sign": {"agree": 3, "disagree": 0}, "on_each_pair's_order": {"agree": 3, "disagree": 0}, "mean_difference": -0.257, "mean_absolute_difference_as_percent_of_the_mean_size": 18.4, "mean_absolute_difference_in_changes_between_members_as_percent_of_their_mean_size": 17.4}, "rev-vdW-DF2 against r²SCAN+rVV10": {"on_each_member's_sign": {"agree": 3, "disagree": 0}, "on_each_pair's_order": {"agree": 3, "disagree": 0}, "mean_difference": 0.113, "mean_absolute_difference_as_percent_of_the_mean_size": 8.1, "mean_absolute_difference_in_changes_between_members_as_percent_of_their_mean_size": 21.7}, "RPBE against r²SCAN+rVV10": {"on_each_member's_sign": {"agree": 1, "disagree": 1, "too_close_to_tell": 1}, "on_each_pair's_order": {"agree": 3, "disagree": 0}, "mean_difference": 1.36, "mean_absolute_difference_as_percent_of_the_mean_size": 97.6, "mean_absolute_difference_in_changes_between_members_as_percent_of_their_mean_size": 30.4}}}, {"quantity": "the reaction energy, in eV", "methods_and_checks": ["Plane-wave PAW DFT on slabs in the DFT code, with no zero-point terms. A learned potential proposed the structures, r²SCAN+rVV10 converged them, and any other method is a single point on those. This sort of step missed our check against measurements. Against 4 measured apparent activation energies, of silanes with silica's OH and of water with Al–CH₃, with zero-point terms added, r²SCAN+rVV10 was off by 0.27 eV on average (31% of their mean size), and too low in 2. On the same structures the error was 0.26 eV (30%) in HSE06-D3(BJ), 0.28 eV (33%) in rev-vdW-DF2, 0.48 eV (56%) in RPBE. Of 5 differences over 0.3 eV between those cases, r²SCAN+rVV10 had the right sign in 3, and was off by 0.45 eV (55%) on average. One reference was measured in supercritical CO₂, and one is our slope through two measured rates. No barrier of a metal precursor, or on a nitride, was checked. As a rough test of energies, one molecule's ligand exchanges in r²SCAN+rVV10 released this share of a whole cycle's measured heat, which includes the film's condensation: 72% for Al₂O₃. RPBE has no dispersion term, so can put a state that dispersion binds, as it does a large adsorbed molecule, far too high. The methods' agreement is therefore also counted without it."], "members": [{"member": "Mo", "note": "Its own record lists a doubt. Its barrier is out of a deeper well, in which a bond has already changed.", "r²SCAN+rVV10": -1.25, "HSE06-D3(BJ)": -1.66, "rev-vdW-DF2": -1.14, "RPBE": -0.39}, {"member": "Ta", "note": "Its own record lists a doubt. Its largest rise ends at a product far above its lowest. Its barrier is out of a deeper well, in which a bond has already changed.", "r²SCAN+rVV10": -1.62, "HSE06-D3(BJ)": -1.97, "rev-vdW-DF2": -1.45, "RPBE": -0.07, "ωB97M-V": -1.88}, {"member": "W", "r²SCAN+rVV10": -1.22, "HSE06-D3(BJ)": -1.6, "rev-vdW-DF2": -1.13, "RPBE": -0.38}], "agreement": {"margin": 0.03, "all methods but RPBE": {"on_each_member's_sign": {"agree": 3, "disagree": 0}, "on_each_pair's_order": {"agree": 2, "disagree": 0, "too_close_to_tell": 1}}, "all methods": {"on_each_member's_sign": {"agree": 3, "disagree": 0}, "on_each_pair's_order": {"agree": 0, "disagree": 2, "too_close_to_tell": 1}}, "HSE06-D3(BJ) against r²SCAN+rVV10": {"on_each_member's_sign": {"agree": 3, "disagree": 0}, "on_each_pair's_order": {"agree": 2, "disagree": 0, "too_close_to_tell": 1}, "mean_difference": -0.38, "mean_absolute_difference_as_percent_of_the_mean_size": 27.9, "mean_absolute_difference_in_changes_between_members_as_percent_of_their_mean_size": 15.0}, "rev-vdW-DF2 against r²SCAN+rVV10": {"on_each_member's_sign": {"agree": 3, "disagree": 0}, "on_each_pair's_order": {"agree": 2, "disagree": 0, "too_close_to_tell": 1}, "mean_difference": 0.123, "mean_absolute_difference_as_percent_of_the_mean_size": 9.0, "mean_absolute_difference_in_changes_between_members_as_percent_of_their_mean_size": 20.0}, "RPBE against r²SCAN+rVV10": {"on_each_member's_sign": {"agree": 3, "disagree": 0}, "on_each_pair's_order": {"agree": 0, "disagree": 2, "too_close_to_tell": 1}, "mean_difference": 1.08, "mean_absolute_difference_as_percent_of_the_mean_size": 79.5, "mean_absolute_difference_in_changes_between_members_as_percent_of_their_mean_size": 177.5}}}]}